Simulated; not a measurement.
{"formula": "C6H5NO5S", "space_group": "P-1", "property": "Bader charges", "method": {"name": "r²SCAN+rVV10, with Bader's analysis of the density", "program": "our DFT code", "known_error": "In our tests on over 100 crystals, our DFT code's and VASP's mean charges of an element differed by 0.01 e in the median, and by about 0.3 e at most, in perchlorates, where our DFT code's match a calculation with all the electrons."}, "notes": ["Sites are numbered by element in the order of the structure's list, and are given only where an element's atoms differ by 0.05 e or more.", "A Bader charge is not an oxidation state: in a salt it's usually smaller, and in an alloy it also counts how the atoms share the space.", "Our own script averages the atoms' charges, and gives any maximum of the density on a bond between two like atoms of a non-metal or metalloid to those atoms.", "The remaining notes are on the crystal's structure and ground state.", "In a crystal of molecules, the gap in r²SCAN+rVV10 was typically 35 to 45% narrower than by G₀W₀ in our tests."], "values": {"mean_charges_e": {"C": 0.46, "H": 0.34, "O": -1.33, "N": -1.34, "S": 3.52}, "charges_of_unlike_sites_e": {"C1": 0.4, "C2": 0.5, "C3": 0.06, "C4": 0.04, "C5": 0.02, "C6": 1.76, "H1": 0.18, "H2": 0.14, "H3": 0.66, "H4": 0.55, "H5": 0.15, "O1": -1.4, "O2": -1.22, "O3": -1.38, "O4": -1.23, "O5": -1.41}, "mean_basin_volumes_Å3": {"C": 9.0, "H": 4.0, "O": 17.0, "N": 12.4, "S": 4.9}}, "structure": {"cell": {"a": 6.721, "b": 7.773, "c": 8.622, "alpha": 61.34, "beta": 84.53, "gamma": 65.39}, "sites": [["C", "2i", 0.0962, 0.1975, 0.2693], ["C", "2i", 0.0911, 0.471, 0.3218], ["C", "2i", 0.1278, 0.4017, 0.7498], ["C", "2i", 0.1241, 0.6803, 0.8044], ["C", "2i", 0.2359, 0.4801, 0.8103], ["C", "2i", 0.2507, 0.7532, 0.875], ["H", "2i", 0.1892, 0.5174, 0.3732], ["H", "2i", 0.2126, 0.2448, 0.7572], ["H", "2i", 0.2242, 0.879, 0.0282], ["H", "2i", 0.3543, 0.1849, 0.3875], ["H", "2i", 0.4077, 0.3842, 0.8663], ["O", "2i", 0.1201, 0.8184, 0.3775], ["O", "2i", 0.1415, 0.8299, 0.9793], ["O", "2i", 0.3373, 0.9437, 0.1395], ["O", "2i", 0.4365, 0.7318, 0.8425], ["O", "2i", 0.4476, 0.8516, 0.4389], ["N", "2i", 0.1925, 0.2771, 0.3307], ["S", "2i", 0.2664, 0.9248, 0.3104]], "relaxed_in": "r²SCAN+rVV10", "starting_structure": "a measured one from the Crystallography Open Database"}, "ground_state": {"method": "r²SCAN+rVV10", "program": "our DFT code", "energy_above_hull_meV_per_atom": 213, "magnetic_order": "none"}, "notes_on_the_results": {"notes": ["The remaining notes are on the crystal's structure and ground state.", "Its volume ends 5% smaller than in the measured structure from which it began. The calculation leaves out thermal and zero-point expansion."]}, "run_times": {"this_property": ["Our DFT code, r²SCAN+rVV10 single point with Bader charges (36 atoms, 120 k-points): 22 s on 16 vCPUs (AMD EPYC)."]}}